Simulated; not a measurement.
{"formula": "MgIn2F4", "space_group": "C2/c", "property": "orbital make-up of the electronic states", "method": {"name": "r²SCAN, with Löwdin's projections of the states", "program": "our DFT code", "known_error": "In our tests on 61 crystals, our DFT code and VASP agreed within 0.05 eV on a centre and 1 point on a share nine times in ten, but another choice of orbitals often changes a share by 10 to 60% of itself, and typically moves a centre by 0.1 eV, or by 0.3 for an early metal's d and 0.7 for a metal's p."}, "notes": ["Our DFT code projects the states on free atoms' orbitals, made orthogonal by Löwdin's method, and our own script averages over energy, so counts and shares are approximate.", "A shell's centre is the mean energy of the middle 80% of its filled states, over all its element's atoms, and its marks are the means around their 10% and 90% points. Its count includes its share of the bonds, so a formally empty shell has one too.", "What a shell has below the lowest energy that is counted, as in the 2s bands of N, O and F, is left out, so its count can be short.", "Energies are from the valence-band top, and states are counted down to −12 eV, or −17 for In 5s. A shell may have gaps between its marks, so its centre is a mean and needn't be a level. Weight in a distant band can pull a mark far out, and the centre too.", "The shares of the highest filled and the lowest empty state are means over any states that are degenerate with them. Those within 0.3 eV can differ, since a flatter band nearby can outweigh that state.", "The rest of the states lies in shells that aren't named, such as most elements' outer s, or in no orbital, as between the atoms. Most metals' empty p shells aren't projected on, so their neighbours' counts and shares take in part of that weight.", "These states are calculated without spin–orbit coupling, which would split In 5p.", "The remaining notes are on the crystal's structure and ground state.", "The gap of a halide in r²SCAN is typically 25 to 35% too narrow, by our tests."], "values": {"filled_shells": {"In 5s": {"electrons_per_atom": 1.6, "centre_eV": -3.2, "lower_mark_eV": -7.4, "upper_mark_eV": -0.7}, "In 5p": {"electrons_per_atom": 0.8, "centre_eV": -4.27, "lower_mark_eV": -7.0, "upper_mark_eV": -1.3}, "F 2p": {"electrons_per_atom": 5.7, "centre_eV": -5.77, "lower_mark_eV": -7.2, "upper_mark_eV": -4.7}}, "shares_within_0.3_eV_of_the_valence_band_top_percent": {"In 5s": 75, "In 5p": 13, "F 2p": 11, "the rest": 1}, "shares_within_0.3_eV_of_the_conduction_band_bottom_percent": {"In 5p": 78, "F 2p": 7, "In 5s": 5, "the rest": 10}, "shares_of_the_highest_filled_state_percent": {"In 5s": 78, "In 5p": 12, "F 2p": 9, "the rest": 1}, "shares_of_the_lowest_empty_state_percent": {"In 5p": 78, "In 5s": 6, "F 2p": 5, "the rest": 11}}, "structure": {"cell": {"a": 10.373, "b": 8.504, "c": 5.287, "beta": 93.5}, "sites": [["Mg", "4e", 0, 0.0866, 0.25], ["In", "8f", 0.1584, 0.3557, 0.7373], ["F", "8f", 0.0975, 0.0869, 0.5864], ["F", "8f", 0.1333, 0.2325, 0.1263]], "relaxed_in": "r²SCAN", "starting_structure": "a calculated one from the Alexandria database"}, "ground_state": {"method": "r²SCAN", "program": "our DFT code", "energy_above_hull_meV_per_atom": 63, "magnetic_order": "none"}, "notes_on_the_results": {"notes": ["The remaining notes are on the crystal's structure and ground state.", "The crystal's relaxation began in space group P-1 with 14 atoms in the primitive cell, and ended within 0.03 Å of the higher symmetry of space group C2/c."]}, "run_times": {"this_property": ["Our DFT code, r²SCAN single point with density of states (14 atoms, 80 k-points, 891-point k-mesh for the density of states): 38 s on 16 vCPUs (AMD EPYC)."]}}